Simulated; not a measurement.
{"formula": "Cs2MgCrBr6", "space_group": "C2/m", "property": "Bader charges", "method": {"name": "r²SCAN+U+rVV10 (U = 1 eV on Cr), with Bader's analysis of the density", "program": "our DFT code", "known_error": "In our tests on over 100 crystals, our DFT code's and VASP's mean charges of an element differed by 0.01 e in the median, and by about 0.3 e at most, in perchlorates, where our DFT code's match a calculation with all the electrons."}, "notes": ["Sites are numbered by element in the order of the structure's list, and are given only where an element's atoms differ by 0.05 e or more.", "A Bader charge is not an oxidation state: in a salt it's usually smaller, and in an alloy it also counts how the atoms share the space.", "Our own script averages the atoms' charges, and gives any maximum of the density on a bond between two like atoms of a non-metal or metalloid to those atoms.", "The remaining notes are on the crystal's structure and ground state.", "In our tests on five chlorides and bromides, the gap in r²SCAN with a U was up to 1.5 eV too narrow.", "r²SCAN+U+rVV10 can choose the wrong magnetic order, or give one to a crystal that really has none.", "With a U, an order of the d orbitals can distort a crystal far more than it really does."], "caution": "The crystal's structure or ground state is in some doubt; see the notes after the results.", "structure": {"cell": {"a": 13.278, "b": 7.484, "c": 13.292, "beta": 108.13}, "sites": [["Cs", "4i", 0.1293, 0, 0.3719], ["Cs", "4i", 0.2917, 0, 0.8743], ["Mg", "2a", 0, 0, 0], ["Mg", "2d", 0, 0.5, 0.5], ["Cr", "4i", 0.4176, 0, 0.2424], ["Br", "4i", 0.1962, 0, 0.1164], ["Br", "4i", 0.3682, 0, 0.6144], ["Br", "8j", 0.0428, 0.256, 0.875], ["Br", "8j", 0.1183, 0.2599, 0.6343]], "relaxed_in": "r²SCAN+U+rVV10 (U = 1 eV on Cr)", "starting_structure": "a calculated one from the Alexandria database"}, "values": {"mean_charges_e": {"Cs": 0.86, "Mg": 1.71, "Cr": 1.28, "Br": -0.79}, "charges_of_unlike_sites_e": {"Br1": -0.83, "Br2": -0.82, "Br3": -0.78, "Br4": -0.76}, "mean_basin_volumes_Å3": {"Cs": 37.6, "Mg": 5.9, "Cr": 12.3, "Br": 36.7}}, "ground_state": {"method": "r²SCAN+U+rVV10", "program": "our DFT code", "energy_above_hull_meV_per_atom": 19, "magnetic_order": "ferromagnetic", "kind_of_order_is_decided_in_this_method": false}, "notes_on_the_results": {"notes": ["The remaining notes are on the crystal's structure and ground state.", "The crystal's relaxation began in space group R-3m with 20 atoms in the primitive cell, and didn't keep that symmetry.", "The magnetic order is undecided, since the lowest states are too close to rank with confidence."]}, "run_times": {"this_property": ["Our DFT code, r²SCAN+U+rVV10 single point with Bader charges (20 atoms, 72 k-points, spin-polarised): 98 s on 16 vCPUs (Intel Xeon)."]}}